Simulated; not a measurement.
{"formula": "TlSbO2", "space_group": "C2/c", "property": "band gap", "method": {"name": "HSE06, without phonons or spin–orbit coupling, but for the values that name the coupling", "program": "dft", "known_error": "In our tests on 31 oxides and halides of Zn, Cd, Ga, In, Ge, Sn or Sb, HSE06's gap was nearly always narrower than the measured one, by 0.55 eV on average."}, "notes": ["HSE06's band edges were sought on its k-mesh, at points where the ground state's bands lie at or near their edges, and where its own levels pointed to a narrower gap. So a place that symmetry doesn't fix is usually taken from those bands, and is only rough.", "The change that spin–orbit coupling makes to the gap is from HSE06 made self-consistent with it.", "Coordinates of k are in the reciprocal axes of the conventional cell."], "values": {"band_gap_eV": 1.78, "gap_type": "indirect", "valence_top_at": "Γ", "conduction_bottom_at": "zone-boundary point k = (0, 1, 0)", "least_direct_gap_eV": 2.91, "least_direct_gap_at": "near k = (0, 0.67, 0)", "band_gap_with_spin_orbit_eV": 1.73, "least_direct_gap_with_spin_orbit_eV": 2.86}, "structure": {"cell": {"a": 7.326, "b": 10.269, "c": 5.414, "beta": 128.6}, "sites": [["Tl", "4e", 0, 0.1462, 0.25], ["Sb", "4e", 0, 0.5888, 0.25], ["O", "8f", 0.2154, 0.4796, 0.2247]], "relaxed_in": "r²SCAN+rVV10", "starting_structure": "a calculated one from the Open Quantum Materials Database"}, "ground_state": {"method": "r²SCAN+rVV10", "program": "dft", "energy_above_hull_meV_per_atom": 10, "band_gap_eV": 1.34, "band_gap_with_spin_orbit_eV": 1.29, "magnetic_order": "none"}, "notes_on_the_results": {"notes": ["The remaining notes are on the crystal's structure and ground state.", "The crystal lies 10 meV per atom above another structure of this formula, one from our own calculations in space group Pbcm."]}, "run_times": {"this_property": ["HSE06 single point with band energies, 2 runs (8 atoms): 10 s (90 k-points, bands at 1 k-point) and 13 s (3×3×3 k-mesh, bands at 2 k-points) on 16 vCPUs.", "HSE06+SOC single point with band energies (8 atoms, 3×3×3 k-mesh, bands at 2 k-points): 28 s on 16 vCPUs (AMD EPYC).", "Together these used 14 vCPU-minutes."]}}